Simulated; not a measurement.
{"formula": "Li2AgNpCl8", "space_group": "P-1", "property": "refractive index and optical absorption", "method": {"name": "r²SCAN+rVV10 by independent particles, moved to HSE06's gap, without excitons, local fields, phonons or spin–orbit coupling", "program": "dft", "known_error": "We have no test on magnets, and in our tests on 54 other crystals with direct gaps over 1.2 eV, it missed the refractive index measured below the gap by 3% on average."}, "notes": ["Spin–orbit coupling, which is left out, splits a partly filled f shell, and may change the gap and this spectrum markedly.", "The onsets share the error of HSE06's gap. We have no test on such magnets, and in our tests on four magnetic dioxides of actinides HSE06 missed the measured gap by 0.3 eV on average.", "The remaining notes are on the crystal's structure and ground state.", "A partly filled 5f shell has several states in r²SCAN, and a calculation can end in one that is up to 0.1 eV per atom above the lowest, with another gap and another ranking of the magnetic orders.", "The ground state's moments on neptunium are the spins alone, without the orbital moments that spin–orbit coupling brings. The real moments on neptunium, and their order, may be quite different, or they may vanish.", "r²SCAN puts the filled 5f levels of neptunium too high and the empty ones too low, so the real gap may be much wider than r²SCAN's, as it was by 1.5 to 2 eV in our tests of three dioxides.", "r²SCAN+rVV10 can choose the wrong magnetic order, or give one to a crystal that really has none."], "caution": "Some of these results are doubtful; see the notes after them.", "structure": {"cell": {"a": 6.256, "b": 6.865, "c": 7.927, "alpha": 71.02, "beta": 86.64, "gamma": 68.56}, "sites": [["Li", "2i", 0.4004, 0.3806, 0.1738], ["Ag", "1a", 0, 0, 0], ["Np", "1b", 0, 0, 0.5], ["Cl", "2i", 0.0813, 0.2141, 0.6967], ["Cl", "2i", 0.0657, 0.2821, 0.2061], ["Cl", "2i", 0.4015, 0.7468, 0.0566], ["Cl", "2i", 0.4277, 0.7545, 0.5345]], "relaxed_in": "r²SCAN+rVV10", "starting_structure": "a calculated one from the Alexandria database"}, "values": {"refractive_index_at_long_wavelengths": 1.94, "electronic_permittivity": 3.78, "refractive_index_at_589_nm": 1.59, "refractive_index_at_589_nm_by_polarisation": {"along c": 0.99, "at 22° from b": 1.81, "at 35° from a": 1.96}, "birefringence_at_long_wavelengths": 0.276, "birefringence_at_589_nm": 0.979, "abbe_number": null, "onset_of_direct_absorption_at_1_per_μm_eV": 1.8, "onset_above_band_gap_eV": 0.28, "onset_of_direct_absorption_at_10_per_μm_eV": 1.92, "direct_absorption_at_589_nm_per_μm": 12, "efficiency_of_an_ideal_solar_cell_0.5_μm_thick_by_direct_absorption_percent": 17.3}, "ground_state": {"method": "r²SCAN+rVV10", "program": "dft", "energy_above_hull_meV_per_atom": 34, "magnetic_order": "ferrimagnetic", "kind_of_order_is_decided_in_this_method": false}, "notes_on_the_results": {"notes": ["Every transition is moved up by 1.26 eV, which makes the least direct gap 1.77 eV, as in HSE06. The band gap in HSE06 is 1.52 eV, and without a phonon or the flip of a spin nothing is absorbed between the two.", "The transition across r²SCAN+rVV10's least direct gap, at Γ, is weak: its Kane energy 2|p|²/m is 0.04 eV, as a mean over polarisations. No transition at that point up to 3.0 eV higher has a mean Kane energy of 1 eV.", "Some polarisation reaches 1 per μm at 1.77 eV, and at 1.91 eV all of them do, a spread of 0.14 eV. The first polarisation lies at 10° from c and the last at 19° from b, 85° apart.", "Up to 9 eV, the mean ε₂, smoothed by 0.1 eV, has 5 peaks, of which the lowest in energy and the most prominent are 2.6 at 2.0 eV, 1.6 at 3.2 eV, 1.7 at 4.7 eV and 2.6 at 6.4 eV.", "Light of 589 nm lies above the direct gap, so the index there is the real part of a complex one, which we haven't tested and which can change fast with the wavelength. The mean index doesn't rise from 656 nm to 486, where it is 2.48 and 1.96, so it has no Abbe number.", "The mean indices, the absorption, its onsets and the efficiency are from n and k averaged over the three principal polarisations, whose permittivities are the eigenvalues of the complex tensor. The electronic permittivity is the mean of those eigenvalues in the static limit, and so needn't be the mean index squared. At 589 nm the three polarisations have indices of 1.00, 1.80 and 1.96, and coefficients 4πk/λ of 31, 1.4 and 3.7 per μm. The onsets that are given for single polarisations are for linear ones, which needn't be these. Where the polarisations differ much, a real film or powder can be far from their mean, depending on its grains' size and orientation. Strong transitions at lower photon energies push at least one polarisation's ε₁ near or below zero there. Local fields and those transitions' lifetimes would move and weaken that resonance, so the values at this wavelength are only rough.", "Sunlight (AM1.5G) offers 28.4 mA/cm² above the band gap of 1.52 eV, of which a film 500 nm thick on a mirror, with no reflection at its front, absorbs 15.6 by direct transitions. With only the radiative loss of a perfect absorber with that gap, a film's efficiency would be 17.3%. That is as uncertain as the absorption near the edge.", "The shift exceeds the gap that it corrects, so the strength of the absorption near the edge is uncertain. Where that absorption is strong, the index is uncertain too, even at long wavelengths. In a magnet one shift for all transitions is crude, and those within an ion's own shell, which colour many such crystals, are missing. With Np, spin–orbit coupling could lower the edge by anything from almost nothing to about 1.2 eV, and no value from this spectrum is corrected for that. If p, d or f levels of Np form a band edge, spin–orbit coupling mixes them, which can brighten a weak or forbidden transition, though not one that parity forbids, and can shrink the spread between polarisations. r²SCAN+rVV10 misplaces the f levels of Np, so the transitions from or to them are unreliable.", "The remaining notes are on the crystal's structure and ground state.", "The crystal's relaxation moved far from the starting structure.", "The magnetic order is undecided, since the lowest states are too close to rank with confidence.", "The gap depends on the order: in r²SCAN+rVV10 and on the same k-points, another state, with opposed spins and no net moment, has a gap that is 0.06 eV wider."]}, "run_times": {"this_property": ["HSE06 single point with band energies, 2 runs (12 atoms, 36 k-points, bands at 7 k-points, spin-polarised): 4.0 to 8.0 min each on 16 vCPUs.", "PBEsol+U single point, 2 runs (12 atoms, 12 k-points, spin-polarised): 22 s to 2.0 min each on 4 vCPUs (Intel Xeon).", "PBEsol+U search for the lowest filling of the orbitals (12 atoms, 12 k-points, spin-polarised, light settings): 81 s on 4 vCPUs (Intel Xeon).", "r²SCAN+rVV10 single point with independent-particle optics, 2 runs (12 atoms, 150 k-points, spin-polarised): 3.5 min (1 k-point for the optics, 31 empty bands) and 18 min (67 empty bands, k·p interpolation between the k-points) on 16 vCPUs (Intel Xeon).", "Together these used 9.2 vCPU-hours."]}}